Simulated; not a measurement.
{"fragment": "SiH4", "formula": "SiH4", "covered_by": "Cl*, 14 in the cell, or 9.2 a nm²", "face": "TaSi₂(10-12)", "about": "Part of a network of reactions for the thermal atomic layer deposition of TaSi2 on itself. The slab was cut from the crystal at rev-vdW-DF2's lattice (a = 4.800, c = 6.586 Å), and is 7.6 Å thick, with its lowest 52% of atoms held and Si outermost. In rev-vdW-DF2 it had the lowest surface energy of 24 endings of 6 low-index faces that aren't polar, each in its smallest cell, at chemical potentials midway between those of the film's equilibria with its two neighbouring solids. In rev-vdW-DF2's tests of this slab with Cl, CO and an adatom, a finer k-mesh than the energies' moved an energy of adsorption by up to 0.009 eV (0.6%), a wider cell (where the site was the same) by 0.01 eV (0.7%), and more held layers by 0.06 eV (3.8%), where the percentages are of those energies' mean size.", "method": "Plane-wave PAW DFT in our DFT code. rev-vdW-DF2 made the structures and vibrations, from starts that learned potentials proposed, and r²SCAN+rVV10, optB88-vdW and RPBE are single points on those structures. optB88-vdW is close kin to rev-vdW-DF2, so their agreement shows little. RPBE has no dispersion, so it binds large fragments too weakly, to the slab and to each other. A star marks what is adsorbed. Energies are electronic, with no zero-point energy unless they say so. PET-MAD ran with D3 dispersion. The slab is Ta27Si60, with its lowest 45 atoms held, in a cell of 1.53 nm² by 27.5 Å, with a dipole correction. Its k-mesh is 2×2 shifted for structures and 3×3 shifted for energies, which are extrapolated from a Gaussian smearing of 0.2 eV. Each energy had a search for lower electronic states. rev-vdW-DF2's also tested for a magnet, and the other methods have spin only where it found one. In a bond or a structure the slab's atoms are marked (s) and the layer's (l), and z is from the slab's highest atom under the layer alone. Atoms count as bonded within 1.22 times the sum of their covalent radii plus 0.1 Å, and hollows of different stacking aren't told apart. Wavenumbers are with the slab held still, so by the reduced mass the stretch of a bond to one of its atoms is too low, by up to about half where that atom is much the lighter. The layer is held still too, so the stretch of a heavy atom's bond to one of its light atoms can be several times too low. The layer's copies are spectators, and whatever the equation names is added to them. Every structure has that same count, which stay whole on the slab but are arranged anew, and its energy is taken against the layer alone, as its own search arranged it, which needn't be the lowest way. What is added can squeeze the spectators into the rest of a small cell, which can cost more than on a wide face at this coverage. Only a metal atom that is added, bare or in a complex, may bond to spectators, and not if one of its ligands is their like. Any other bond to one counts as another species, and so as another step. Whether such a layer would form, or last at a process's temperature, isn't tested here.", "the_layer_alone_in_rev-vdW-DF2": {"copies_by_their_bonds": {"Cl to 1 Si and 1 Ta": 8, "Cl to 1 Si": 6}, "it_rebuilds_the_face": "It moves atoms of the slab by up to about 1.4 Å."}, "known_errors": ["Against 9 binding energies of H, O and small molecules on Ru, Rh and Ir, derived from measurements, the mean absolute error was 0.33 eV (29% of the mean size) in rev-vdW-DF2, 0.49 (43%) in r²SCAN+rVV10, 0.33 (29%) in optB88-vdW and 0.29 (25%) in RPBE. In rev-vdW-DF2, all of them were too strong. RPBE's error is mostly that of NH₃ and two alkanes, which it binds too weakly or not at all. In rev-vdW-DF2, 7 differences between them of over 0.2 eV (0.61 on average) were 25% off, and 100% had the right sign. So rev-vdW-DF2 missed our pass mark (0.2 eV and 25%, with differences under 50% off and 85% right in sign). Trends between faces are barely tested. No measured case had a halogen, a precursor or a large ligand, or was on Mo or a compound.", "That check is of clean faces. Among spectators only two values were checked, water's binding among O on Ru and CO's barrier to burning among O on Rh (with 0.44 of a layer, against the measured 0.5), and the mean absolute error was 0.18 eV (20% of the mean size) in rev-vdW-DF2, 0.33 (37%) in r²SCAN+rVV10, 0.18 (21%) in optB88-vdW and 0.27 (30%) in RPBE. These are too few for a pass.", "A lower arrangement may exist. A fragment that is no step's reactant has seldom had such a start.", "Of 161 random states and tops on covered faces, a search twice as long from another seed found one lower by over 0.1 eV for 29 (18%), by 1.12 eV at most, and only a higher one for 25. It found one for 1 of the 2 that had none.", "In 14 random cases with no spin in the narrower cells, VASP's r²SCAN+rVV10 gave the saddles' heights over their two ends within 0.008 eV of this program's on average (1.0% of their mean size), and 0.04 eV at worst."], "search": "The learned potential PET-MAD relaxed 112 starts, and then 128 changes to the lowest. The starts brought the free molecule down onto the layer or into a hole in it, or took its poses from the clean face, so a lower form may lie behind a barrier. One more had DFT's state on the clean face, held while the spectators settled. Some were set aside, as it broke up (6 starts); one of the slab's atoms left its site (4 starts); it bonded to a spectator (2 starts); a spectator rose out of contact with the slab (1 start). Another learned potential relaxed the lowest again. DFT relaxed 6 of the proposed structures.", "reaction": "SiH4(g) → SiH4*", "its_energy_eV": {"covered": {"rev-vdW-DF2": -0.21, "r²SCAN+rVV10": -0.19, "optB88-vdW": -0.28, "RPBE": 0.1, "range": "0.38 eV, 195% of their mean size (0.09 eV without RPBE)", "signs": "differ, but only by RPBE's"}, "clean": {"rev-vdW-DF2": -0.81, "r²SCAN+rVV10": -0.91, "optB88-vdW": -0.65, "RPBE": -0.19}}, "rise_from_the_clean_face_eV": {"rev-vdW-DF2": 0.61, "r²SCAN+rVV10": 0.72, "optB88-vdW": 0.37, "RPBE": 0.29, "range": "0.43 eV, 86% of their mean size (0.35 eV without RPBE)", "signs": "agree"}, "in_rev-vdW-DF2": {"bonded": "it lies clear of the slab", "bonded_on_the_clean_face": "Si to 1 Si and 2 Ta; H to 1 Ta (×2)", "bonds_to_the_slab_Å": "none, and the nearest contact is 4.43 Å", "own_bonds_Å": {"Si1–H2": 1.49, "Si1–H3": 1.49, "Si1–H4": 1.49, "Si1–H5": 1.49}, "bader_charge_e": 0.01, "bader_charges_e": {"Si1": 2.62, "H2": -0.65, "H3": -0.65, "H4": -0.65, "H5": -0.66}, "work_function_eV": {"the_layer_alone": 5.46, "with_it": 5.45}, "wavenumbers_cm-1": "32 46 66 90 113 123 883 887 891 949 950 2165 2173 2178 2182", "to_the_nearest_spectators_Å": ["H4–Cl(l) 3.26", "H4–Cl(l) 3.56", "H2–Cl(l) 3.59"], "structure_Å": "Si1 0.00 0.00 3.73; H2 0.93 -0.96 3.06; H3 -1.35 -0.62 3.86; H4 -0.10 1.24 2.91; H5 0.53 0.34 5.08; Cl(l) 2.22 3.12 1.60; Cl(l) -2.20 3.78 1.55; Cl(l) 2.20 -3.20 0.56"}, "notes": ["SiH4* is bound differently on the clean face (Si to 1 Si and 2 Ta; H to 1 Ta (×2)), so the two faces' values are of unlike states."], "doubts": ["Some of these results are doubtful; see the notes after them."], "notes_on_the_results": {"doubts": ["SiH4*, with the layer, moves an atom of the slab by about 1.41 Å, so it doesn't simply lie on the face as that was cut.", "In rev-vdW-DF2 1 of 6 starts of SiH4* didn't stay as they were. The lowest of those became SiH3* + H*, 0.95 eV above the given state, which may be short-lived.", "In rev-vdW-DF2 2 of 4 starts of SiH4* on the clean face didn't stay as they were. The lowest of those became SiH3* + H*, 0.23 eV above the given state, which may be short-lived.", "The layer itself may not last. In rev-vdW-DF2 a structure of it in which one of the slab's atoms left its site lay 0.32 eV lower, and was set aside."]}, "run_times": ["a search for a fragment's layers with the learned potential PET-MAD (108 atoms): 3,490 s on 16 vCPUs (AMD EPYC).", "anneals by molecular dynamics, and relaxations with a learned potential, and not DFT (101 atoms): 125 s on one shared H100.", "relaxations with a learned potential, and not DFT, 2 runs (101 to 106 atoms): 1 s each on one shared H100.", "rev-vdW-DF2 relaxation of a slab in our DFT code, 10 runs (101 to 106 atoms): 106 to 980 s each on 16 vCPUs (AMD EPYC, Intel Xeon).", "rev-vdW-DF2 single point on a slab in our DFT code, with a search for lower electronic states, 6 runs (101 to 106 atoms): 53 to 1,294 s each on 16 vCPUs (AMD EPYC, Intel Xeon).", "a search for a fragment's poses with the learned potential PET-MAD (92 atoms): 251 s on 16 vCPUs (AMD EPYC).", "a search for a fragment's poses among spectators with the learned potential PET-MAD (106 atoms): 1,608 s on 16 vCPUs (AMD EPYC).", "a search for spectators' places around a held fragment with the learned potential PET-MAD (106 atoms): 423 s on 16 vCPUs (Intel Xeon).", "r²SCAN+rVV10 single point on a slab in our DFT code, with a search for lower electronic states, 4 runs (101 to 106 atoms): 249 to 365 s each on 16 vCPUs (AMD EPYC, Intel Xeon).", "optB88-vdW single point on a slab in our DFT code, with a search for lower electronic states, 4 runs (101 to 106 atoms): 77 to 171 s each on 16 vCPUs (AMD EPYC, Intel Xeon).", "RPBE single point on a slab in our DFT code, with a search for lower electronic states, 4 runs (101 to 106 atoms): 56 to 137 s each on 16 vCPUs (AMD EPYC, Intel Xeon).", "rev-vdW-DF2 force constants of an adsorbate by finite differences in our DFT code (106 atoms): 599 s on 16 vCPUs (AMD EPYC).", "rev-vdW-DF2 relaxation with a molecule's height held in our DFT code, with the learned potential PET-MAD choosing the steps, 2 runs (106 atoms): 126 to 294 s each on 16 vCPUs (AMD EPYC, Intel Xeon)."]}